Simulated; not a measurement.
{"formula": "MnPSe3", "space_group": "R-3", "property": "the band gap as a Kohn–Sham gap plus an explicit derivative discontinuity", "method": {"name": "the GLLB-SC potential, starting from the crystal as relaxed in r²SCAN+rVV10", "program": "GPAW 26.7.0", "run_in": "GLLB-SC", "in_general": "Kuisma and colleagues' potential (2010) models exact exchange, and jumps when an electron is added. It runs self-consistently on the ground state's structure, in any antiferromagnetic order, without spin–orbit coupling. Against measured gaps (Tran and Blaha's list, 2017), at measured cells, ours err by 0.35 eV without bias for 29 common s–p semiconductors. They average 0.8 eV too high for 19 wide-gap insulators, and 0.9 too low for four copper(I) compounds. GPAW gives the levels and the discontinuity, and our own scripts find the band edges. Any check in JDFTx uses pseudopotentials from an atomic solver of our own, since it can't read GPAW's files.", "caveats": ["GLLB-SC is erratic for antiferromagnets. In our tests Fe₂O₃'s gap lay 2.8 eV over the measured one, and those of MnO, Cr₂O₃, CoO and NiO 0.3 to 1.3 under."]}, "notes": ["GLLB-SC is erratic for antiferromagnets. In our tests Fe₂O₃'s gap lay 2.8 eV over the measured one, and those of MnO, Cr₂O₃, CoO and NiO 0.3 to 1.3 under. Where a second program found a gap too, that differed from GPAW's by up to 0.9 eV."], "structure": {"cell": {"a": 6.354, "c": 20.072}, "sites": [["Mn", "6c", 0, 0, 0.1675], ["P", "6c", 0, 0, 0.4446], ["Se", "18f", -0.0009, 0.3351, 0.2512]], "relaxed_in": "r²SCAN+rVV10", "starting_structure": "a calculated one from the Materials Project"}, "values": {"band_gap_in_GLLB-SC_in_eV": 3.05, "excess_of_the_least_direct_gap_over_the_band_gap_in_GLLB-SC_in_eV": 0}, "notes_on_the_results": {"notes": ["Band gap in GLLB-SC, by GPAW, on the structure and in the magnetic order that r²SCAN+rVV10 gave: 3.05 eV, direct, at a point near k = (0.33, 0.33, 0.46). Here k is in the reciprocal axes of the conventional cell.", "The Kohn–Sham levels lie 2.16 eV apart, and the derivative discontinuity raises the empty ones by 0.88 eV.", "Band gap in r²SCAN+rVV10 itself, by our DFT code in the ground state: 1.58 eV, indirect, from a point near k = (0.31, −0.16, 0.21) to a point near k = (0.33, 0.33, 0.1).", "Moments within atomic spheres in GLLB-SC: Mn 4.62 μB (r²SCAN+rVV10 has 4.38)."]}, "run_times": {"this_calculation": ["GPAW, GLLB-SC ground state and band-edge search (10 atoms, 50 k-points, spin-polarised): 10 min on 16 vCPUs (AMD EPYC)."]}}